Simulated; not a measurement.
{"formula": "ZrSe3", "space_group": "P2_1/m", "property": "surface energy and band edges", "of": {"face": "(1 0 -1)", "termination": "Se, with 2 Se at 0.36 Å beneath it as cut"}, "method": {"name": "r²SCAN+rVV10 on a slab, with HSE06 for the band edges that are marked so", "program": "dft", "known_error": "In our tests on ten faces, ionisation energies were on average 0.4 eV off in HSE06 and 0.8 in r²SCAN, and up to 1.1 and 1.7 too low (MgO), and seven faces' affinities 0.3 and 0.4 eV off on average, and up to 0.9 and 1.2; the surface energy is untested."}, "notes": ["Layers, chains or molecules can stay where the learned potential left them, with forces under the limit, so the outer atoms' moves are unsure.", "The cut breaks 5.2 Zr–Se (2.89 Å) bonds per nm², for the two new faces together.", "The slab is bare and stoichiometric. A learned potential (PET-OMat) chose its cut and starting positions, from which r²SCAN+rVV10 relaxed it, with its middle held. A reconstruction may have been missed."], "caution": "The crystal's structure or ground state is in some doubt; see the notes after the results.", "structure": {"cell": {"a": 5.438, "b": 3.762, "c": 9.494, "beta": 97.56}, "sites": [["Zr", "2e", 0.2144, 0.25, 0.3435], ["Se", "2e", 0.0445, 0.25, 0.8267], ["Se", "2e", 0.6141, 0.25, 0.8326], ["Se", "2e", 0.737, 0.25, 0.4456]], "relaxed_in": "r²SCAN+rVV10", "starting_structure": "a measured one from the Crystallography Open Database", "slab": {"atoms": 40, "thickness_A": 24.8, "surface_cell": {"a": 3.76, "b": 10.3, "gamma": 90.0}}}, "values": {"surface_energy_J_per_m2": 0.36, "ionisation_energy_eV": 5.35, "electron_affinity_eV": 4.74, "ionisation_energy_hse06_eV": 5.53, "electron_affinity_hse06_eV": 4.49, "gap_at_face_eV": 0.61, "tensile_surface_stress_averaged_over_directions_N_per_m": 0.2, "outer_atoms_move_out_from_slab_middle_A": {"Se": 0.04}}, "ground_state": {"method": "r²SCAN+rVV10", "program": "dft", "energy_above_hull_meV_per_atom": 0, "magnetic_order": "none"}, "notes_on_the_results": {"notes": ["Another cut of this face gives 0.41 J/m².", "The remaining notes are on the crystal's structure and ground state.", "At its size, the gap in r²SCAN+rVV10 is typically 20 to 40% too narrow, by our tests, and can be under half the real one."]}, "run_times": {"this_property": ["The learned potential PET-OMat, first guess at the structure, which DFT may not use (8 atoms): 11 s on 4 vCPUs (Intel Xeon).", "The learned potential PET-OMat, screening and relaxations of candidate slabs, 3 runs (at most 128 atoms): from 27 s (1 face) to 2.6 min (13 faces) on 16 vCPUs (AMD EPYC), summing to 3.5 min.", "r²SCAN+rVV10 relaxation in a fixed cell, 8 runs (cell with vacuum): from 39 s (24 atoms, 30 k-points, 2 steps) to 3.5 min (24 atoms, 18 k-points, 5 steps) on 16 vCPUs, summing to 16 min.", "r²SCAN+rVV10 single point, 8 runs (cell with vacuum): from 20 s (24 atoms, 24 k-points) to 2.1 min (40 atoms, 24 k-points) on 16 vCPUs, summing to 6.7 min.", "r²SCAN+rVV10 single point, 7 runs: from 10 s (8 atoms, 168 k-points) to 91 s (24 atoms, 10 k-points, cell with vacuum) on 4 vCPUs, summing to 5.0 min.", "r²SCAN+rVV10 single point with band energies, 4 runs (cell with vacuum): from 56 s (24 atoms, 48 k-points, bands at 33 k-points) to 2.2 min (40 atoms, 24 k-points, bands at 21 k-points) on 16 vCPUs (AMD EPYC), summing to 6.0 min.", "r²SCAN+rVV10 single point with band energies, 2 runs (8 atoms, bands at 1 k-point): 7 s (80 k-points) and 9 s (120 k-points) on 4 vCPUs (AMD EPYC).", "HSE06 single point with band energies (8 atoms, 80 k-points, bands at 4 k-points): 60 s on 16 vCPUs (AMD EPYC).", "HSE06 single point, 4 runs (cell with vacuum): from 1.9 min (16 atoms, 15 k-points) to 21 min (24 atoms, 10 k-points) on 16 vCPUs, summing to 53 min.", "Together these used 23 vCPU-hours.", "These runs were for 4 cuts of its faces together."]}}